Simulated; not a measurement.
{"formula": "Sr6Ca2MnFe7O24", "space_group": "Cmm2", "property": "relaxed structure and formation energy", "method": {"name": "r²SCAN+U (U = 1.7 eV on Mn and 2.5 eV on Fe)", "program": "dft", "known_error": "On oxides and halides with a U in our tests, it missed measured formation enthalpies by 0.03 eV per atom and volumes by 1% on average. Its competing phases and elements may have used any of our builds. Put on one zero, their energies agreed within 0.13 meV per atom in nine of ten, but about one magnetic run in fifty ended in another state."}, "notes": ["A learned potential took the relaxation's first steps, and DFT finished it. No distortion of lower symmetry was looked for, except any that an order of spins or orbitals brings, so the crystal may be unstable against one.", "The hull is built from a list of measured and predicted phases of these elements, in the same method. Most of those were relaxed by a learned potential and then loosely by DFT, which in a few left the potential's cell as it was.", "The energies of the metals with a U, and of O₂, F₂ and Cl₂, each have a shift that is fitted to measured formation enthalpies.", "The states at the Fermi level are averaged over about 0.1 eV.", "A label such as Sr1 counts that element's sites, in the structure's order.", "The formation energy is relative to fcc Sr (ferromagnetic in r²SCAN, unlike the real metal; the moments lower that metal by about 8 meV per Sr atom), fcc Ca, Mn's fitted energy, Fe's fitted energy and O₂'s fitted energy.", "Our list of phases has no other structure of this formula, so none was compared.", "The relaxed crystal is itself among the listed phases, one from the Materials Project.", "r²SCAN+U can choose the wrong magnetic order, or give one to a crystal that really has none."], "caution": "Some of these results are doubtful; see the notes after them.", "structure": {"cell": {"a": 10.83, "b": 10.828, "c": 7.656}, "sites": [["Sr", "4d", 0.2493, 0, 0.0003], ["Sr", "4d", 0.2495, 0, 0.4991], ["Sr", "4e", 0, 0.2495, 0], ["Ca", "4e", 0, 0.2474, 0.4975], ["Mn", "2a", 0, 0, 0.251], ["Fe", "2a", 0, 0, 0.7482], ["Fe", "2b", 0, 0.5, 0.2514], ["Fe", "2b", 0, 0.5, 0.7479], ["Fe", "4c", 0.25, 0.25, 0.251], ["Fe", "4c", 0.25, 0.25, 0.7479], ["O", "2a", 0, 0, 0.0007], ["O", "2a", 0, 0, 0.4988], ["O", "2b", 0, 0.5, 0.0004], ["O", "2b", 0, 0.5, 0.4991], ["O", "4c", 0.25, 0.25, 0.502], ["O", "4c", 0.25, 0.25, 0.9972], ["O", "8f", 0.1235, 0.1256, 0.2535], ["O", "8f", 0.1233, 0.3751, 0.2529], ["O", "8f", 0.125, 0.127, 0.7463], ["O", "8f", 0.1244, 0.3739, 0.7466]], "relaxed_in": "r²SCAN+U (U = 1.7 eV on Mn and 2.5 eV on Fe)", "before_relaxation": {"source": "a calculated one from the Materials Project", "space_group": "Cmm2", "cell": {"a": 11.023, "b": 11.024, "c": 7.792}, "sites": [["Sr", "4d", 0.2497, 0, 0], ["Sr", "4d", 0.2496, 0, 0.4993], ["Sr", "4e", 0, 0.2497, 0], ["Ca", "4e", 0, 0.2497, 0.4993], ["Mn", "2a", 0, 0, 0.2504], ["Fe", "2a", 0, 0, 0.7487], ["Fe", "2b", 0, 0.5, 0.2505], ["Fe", "2b", 0, 0.5, 0.7489], ["Fe", "4c", 0.25, 0.25, 0.2505], ["Fe", "4c", 0.25, 0.25, 0.7489], ["O", "2a", 0, 0, 0.001], ["O", "2a", 0, 0, 0.4984], ["O", "2b", 0, 0.5, 0.0003], ["O", "2b", 0, 0.5, 0.499], ["O", "4c", 0.25, 0.25, 0.5006], ["O", "4c", 0.25, 0.25, 0.9987], ["O", "8f", 0.1235, 0.1252, 0.2518], ["O", "8f", 0.1238, 0.3747, 0.2517], ["O", "8f", 0.1247, 0.1263, 0.7476], ["O", "8f", 0.1245, 0.3739, 0.7476]]}}, "values": {"formation_energy_eV_per_atom": -2.257, "energy_above_hull_meV_per_atom": 19, "band_gap_eV": 0.0, "states_at_fermi_level_per_eV_per_atom": 0.11, "unenhanced_sommerfeld_coefficient_mJ_per_K2_per_mol_of_atoms": 0.26, "density_g_per_cm3": 5.31, "volume_Å3_per_atom": 11.22, "magnetic_order": "ferromagnetic", "kind_of_order_is_decided_in_this_method": true, "net_moment_μB_per_formula_unit": 31.0, "dimensions_of_bonding": 3, "is_polar": true, "nearest_neighbours_Å": {"Fe–O": 1.88, "Mn–O": 1.9, "Ca–O": 2.65, "Sr–O": 2.69}, "neighbours": {"Sr1, Sr2 and Sr3": "12 O at 2.69 to 2.74 Å [SrO₁₂ cuboctahedron]", "Ca": "12 O at 2.65 to 2.73 Å [CaO₁₂ cuboctahedron]", "Mn": "6 O (1 at 1.90, 4 at 1.91 and 1 at 1.92 Å) [MnO₆ octahedron]", "Fe1, Fe2, Fe3 and Fe4": "6 O at 1.90 to 1.94 Å [FeO₆ octahedron]", "Fe5": "6 O (1 at 1.88, 2 at 1.90 and 3 at 1.91 Å) [FeO₆ octahedron]", "O1": "1 Mn at 1.92 Å, 1 Fe at 1.93 Å (Mn–O–Fe 180°) and 4 Sr at 2.70 Å", "O2": "1 Mn at 1.90 Å, 1 Fe at 1.91 Å (Mn–O–Fe 180°), 2 Ca at 2.68 Å and 2 Sr at 2.70 Å", "O3 and O6": "2 Fe at 1.91 to 1.94 Å (180° apart) and 4 Sr at 2.71 Å", "O4 and O5": "2 Fe at 1.88 to 1.92 Å (180° apart), 2 Sr at 2.71 Å and 2 Ca at 2.71 to 2.73 Å", "O7": "1 Mn at 1.91 Å, 1 Fe at 1.92 Å (Mn–O–Fe 178°), 1 Ca at 2.65 Å and 3 Sr (1 at 2.69, 1 at 2.71 and 1 at 2.73 Å)", "O8, O9 and O10": "2 Fe at 1.90 to 1.93 Å (179° apart), 1 Ca at 2.68 to 2.71 Å and 3 Sr at 2.70 to 2.74 Å"}, "shortest_distances_of_other_pairs_Å": {"Ca–Mn": 3.28, "Ca–Fe": 3.3, "Sr–Mn": 3.3, "Sr–Fe": 3.31, "Fe–Fe": 3.8, "Sr–Ca": 3.81, "Mn–Fe": 3.81, "Sr–Sr": 3.82}, "lowest_mixture_of_other_formulas": [{"formula": "SrFeO3", "space_group": "Pm-3m", "share_of_atoms": 0.75, "formation_energy_eV_per_atom": -2.236, "structure_is_from": "the Materials Project"}, {"formula": "CaFeO3", "space_group": "Pnma", "share_of_atoms": 0.125, "formation_energy_eV_per_atom": -2.231, "structure_is_from": "the Materials Project"}, {"formula": "Ca2Mn3O8", "space_group": "C2/m", "share_of_atoms": 0.081, "formation_energy_eV_per_atom": -2.432, "structure_is_from": "the Materials Project"}, {"formula": "Ca2MnO4", "space_group": "I4_1/acd", "share_of_atoms": 0.044, "formation_energy_eV_per_atom": -2.784, "structure_is_from": "the Materials Project"}], "energy_above_that_mixture_meV_per_atom": 19}, "notes_on_the_results": {"notes": ["Through its 12 O, Sr1 shares faces with 6 Sr, 1 Mn and 7 Fe, and corners with 4 Sr and 8 Ca. Through its 12 O, Sr2 shares faces with 2 Sr, 4 Ca, 1 Mn and 7 Fe, and corners with 12 Sr. Through its 12 O, Sr3 shares faces with 4 Sr, 2 Ca, 1 Mn and 7 Fe, and corners with 12 Sr. Through its 12 O, Ca shares faces with 6 Sr, 1 Mn and 7 Fe, and corners with 8 Sr and 4 Ca. Through its 6 O, Mn shares faces with 6 Sr and 2 Ca, and corners with 6 Fe. Through their 6 O, Fe1 and Fe4 each share faces with 6 Sr and 2 Ca, and corners with 2 Mn and 4 Fe (Fe–O–Fe 179 to 180°). Through their 6 O, Fe2, Fe3 and Fe5 each share faces with 6 Sr and 2 Ca, and corners with 6 Fe (Fe–O–Fe 179 to 180°).", "Occupations of the d shells' natural orbitals, out of 1 for each spin, with U = 2.5 eV on Fe and 1.7 eV on Mn: Mn, majority 0.99 × 3, 0.55 × 2 and minority 0.26 × 2, 0.13 × 3; Fe1, majority 1.00 × 3, 0.89, 0.88 and minority 0.29, 0.27, 0.16 × 3; Fe2, majority 1.00 × 3, 0.85, 0.83 and minority 0.31, 0.30, 0.18 × 3; Fe3, majority 1.00 × 3, 0.87 × 2 and minority 0.29 × 2, 0.17 × 3. Other sites are left out.", "The electrons with a U may settle in several states, and this is the lowest that a search found in this cell.", "The crystal comes out as a metal with its U, which suits insulators: a U favours moments, and an order of charges or orbitals that would open a gap can be missed."]}, "run_times": {"relaxation_and_ground_state": ["The learned potential PET-OMat, first guess at the structure, which DFT may not use (40 atoms): 11 s on 4 vCPUs (AMD EPYC).", "r²SCAN+U single point, 58 runs (spin-polarised): from 22 s (40 atoms, 3×3×3 k-mesh) to 2.0 min (40 atoms, 200 k-points) on 16 vCPUs, summing to 49 min.", "r²SCAN+U single point, 6 runs (40 atoms, 16 k-points, spin-polarised, light settings): 36 to 63 s each on 4 vCPUs (AMD EPYC), summing to 5.3 min.", "r²SCAN+U search for the lowest filling of the orbitals, 2 runs (40 atoms, 8 k-points, spin-polarised, light settings): 64 s to 10 min each on 4 vCPUs (AMD EPYC).", "r²SCAN+U relaxation, 2 runs (40 atoms, 96 k-points, spin-polarised): 1.8 min (5 steps) and 1.9 min (6 steps) on 16 vCPUs (AMD EPYC).", "r²SCAN+U single point (40 atoms, 48 k-points, light settings): 72 s on 16 vCPUs (AMD EPYC).", "r²SCAN+U single point with band energies, 2 runs (40 atoms, 200 k-points, spin-polarised): 2.1 min (bands at 4 k-points) and 3.6 min (bands at 88 k-points) on 16 vCPUs.", "Together these used 17 vCPU-hours."]}}